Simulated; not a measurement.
{"formula": "Pd5Sb2Se2", "space_group": "C2/m", "property": "plasma frequency and Fermi velocity", "method": {"name": "r²SCAN", "program": "The DFT code and BoltzTraP2 26.3.1", "known_error": "In our tests on 28 metals, its plasma frequencies missed the measured ones by 13% in the median and were mostly too high, most of all in the magnets Fe and FeSn, at 1.7 and 2.6 times the measured."}, "notes": ["BoltzTraP2 interpolated the bands from 2431 irreducible k-points. The sums over the Fermi surface are at 300 K, without spin–orbit coupling. The plasma frequency is Drude's, unscreened. All electrons are taken to have one mean free path λ, which isn't calculated. Correlations that make electrons heavier are left out."], "values": {"plasma_frequency_eV": 3.45, "rms_fermi_velocity_1e5_m_per_s": 4.69, "resistivity_times_mean_free_path_1e-16_ohm_m2": 20.3, "lowest_plasma_frequency_eV": 2.84, "highest_plasma_frequency_eV": 3.78, "resistivity_times_mean_free_path_along_best_axis_1e-16_ohm_m2": 16.8, "resistivity_times_mean_free_path_along_worst_axis_1e-16_ohm_m2": 29.9}, "structure": {"cell": {"a": 12.934, "b": 4.004, "c": 8.406, "beta": 124.11}, "sites": [["Pd", "2a", 0, 0, 0], ["Pd", "4i", 0.0963, 0, 0.766], ["Pd", "4i", 0.4059, 0, 0.7086], ["Sb", "4i", 0.3483, 0, 0.976], ["Se", "4i", 0.1392, 0, 0.5064]], "relaxed_in": "r²SCAN", "starting_structure": "a calculated one from the Alexandria database"}, "ground_state": {"method": "r²SCAN", "program": "dft", "energy_above_hull_meV_per_atom": 120, "magnetic_order": "none"}, "notes_on_the_results": {"notes": ["The plasma frequency is 3.78 eV along b, 3.66 at 23° from the normal to the ab plane and 2.84 along [10−1], with a root mean square of 3.45. On their own k-mesh, these sums have 0.41 states per eV and atom at the Fermi level.", "The resistivity times λ is 16.8 × 10⁻¹⁶ Ω m² along b, 18.2 at 21° from the normal to the ab plane and 29.9 along [10−1], with a harmonic mean of 20.3."]}, "run_times": {"this_property": ["r²SCAN single point with band energies, 8 runs (9 atoms, 240 k-points): from 16 s (bands at 128 k-points) to 44 s (bands at 1,215 k-points) on 16 vCPUs (Intel Xeon), summing to 3.7 min.", "BoltzTraP2, band interpolation and Boltzmann transport, 4 runs (9 atoms, 6 bands): from 3 s (128 irreducible k-points) to 26 s (2,431 irreducible k-points) on 4 vCPUs (Intel Xeon), summing to 37 s.", "Together these used 62 vCPU-minutes."]}}